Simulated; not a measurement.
{"series": "ZnO with n Mg on cation sites, in a cell of 48 formula units, stress-free", "what_changes": "the number n", "about": "These values are gathered from the members' own records, and the series may have further members that aren't given here. A pair of members is compared in the methods that have both. The methods disagree on it if two put it in opposite orders, each by more than any stated margin, and it's otherwise too close to tell if one is within that margin. Signs are counted likewise. A percentage is null where the mean size is within the margin. Agreement between methods doesn't show that they're right.", "quantities": [{"quantity": "the rock salt phase's energy over the wurtzite phase's, in meV per formula unit", "methods_and_checks": ["DFT, from structures that the learned potential PET-MAD proposed. Each semilocal functional has its own relaxations, and any other method is a single point on those of r²SCAN+rVV10. Rock salt's cations are always quasi-random. The nearest checks against measurements follow, for r²SCAN+rVV10. The dopant's share past which rock salt is lower than wurtzite, against where it first appears in films: 33% off on 4 values (mark 25%). This missed our marks. It's 49% against 35 to 40% in AlScN, 37% against 58% in ZnMgO, and 19% against 30% in AlCrN."], "members": [{"member": "n = 0 (Zn48O48)", "r²SCAN+rVV10": 151.7, "r²SCAN": 205.9, "PBEsol": 224.2, "LDA": 216.7, "HSE06": 263.4, "RPA@r²SCAN": 161.8}, {"member": "n = 2 (Zn46Mg2O48)", "r²SCAN+rVV10": 134.9, "r²SCAN": 188.6, "PBEsol": 205.5, "LDA": 196.2, "HSE06": 245.4}, {"member": "n = 4 (Zn44Mg4O48)", "r²SCAN+rVV10": 118.3, "r²SCAN": 171.4, "PBEsol": 187.0, "LDA": 175.9, "HSE06": 227.5}, {"member": "n = 8 (Zn40Mg8O48)", "r²SCAN+rVV10": 84.4, "r²SCAN": 136.3, "PBEsol": 149.3, "LDA": 134.5, "HSE06": 191.1}, {"member": "n = 12 (Zn36Mg12O48)", "r²SCAN+rVV10": 50.1, "r²SCAN": 100.8, "PBEsol": 111.2, "LDA": 92.7, "HSE06": 153.9}, {"member": "n = 16 (Zn32Mg16O48)", "r²SCAN+rVV10": 15.5, "r²SCAN": 65.0, "PBEsol": 72.9, "LDA": 50.8, "HSE06": 116.6}, {"member": "n = 20 (Zn28Mg20O48)", "r²SCAN+rVV10": -19.3, "r²SCAN": 28.9, "PBEsol": 34.4, "LDA": 8.6, "HSE06": 78.7}, {"member": "n = 24 (Zn24Mg24O48)", "r²SCAN+rVV10": -54.2, "r²SCAN": -7.3, "PBEsol": -4.0, "LDA": -33.4, "HSE06": 40.6}, {"member": "n = 28 (Mg28Zn20O48)", "r²SCAN+rVV10": -89.2, "r²SCAN": -43.5, "PBEsol": -42.2, "LDA": -75.2, "HSE06": 2.4}, {"member": "n = 32 (Mg32Zn16O48)", "r²SCAN+rVV10": -124.1, "r²SCAN": -79.7, "PBEsol": -80.0, "LDA": -116.6, "HSE06": -35.9}, {"member": "n = 36 (Mg36Zn12O48)", "r²SCAN+rVV10": -159.2, "r²SCAN": -116.1, "PBEsol": -118.0, "LDA": -158.2, "HSE06": -74.5}], "agreement": {"margin": 2.0, "all methods": {"on_each_member's_sign": {"agree": 8, "disagree": 3}, "on_each_pair's_order": {"agree": 55, "disagree": 0}}, "r²SCAN against r²SCAN+rVV10": {"on_each_member's_sign": {"agree": 10, "disagree": 1}, "on_each_pair's_order": {"agree": 55, "disagree": 0}, "mean_difference": 49.2, "mean_absolute_difference_as_percent_of_the_mean_size": 54.1, "mean_absolute_difference_in_changes_between_members_as_percent_of_their_mean_size": 3.6}, "PBEsol against r²SCAN+rVV10": {"on_each_member's_sign": {"agree": 10, "disagree": 1}, "on_each_pair's_order": {"agree": 55, "disagree": 0}, "mean_difference": 57.4, "mean_absolute_difference_as_percent_of_the_mean_size": 63.1, "mean_absolute_difference_in_changes_between_members_as_percent_of_their_mean_size": 10.2}, "LDA against r²SCAN+rVV10": {"on_each_member's_sign": {"agree": 10, "disagree": 1}, "on_each_pair's_order": {"agree": 55, "disagree": 0}, "mean_difference": 34.8, "mean_absolute_difference_as_percent_of_the_mean_size": 38.3, "mean_absolute_difference_in_changes_between_members_as_percent_of_their_mean_size": 20.8}, "HSE06 against r²SCAN+rVV10": {"on_each_member's_sign": {"agree": 8, "disagree": 3}, "on_each_pair's_order": {"agree": 55, "disagree": 0}, "mean_difference": 100.0, "mean_absolute_difference_as_percent_of_the_mean_size": 109.9, "mean_absolute_difference_in_changes_between_members_as_percent_of_their_mean_size": 8.6}}}, {"quantity": "the wurtzite phase's gap, in eV", "methods_and_checks": ["DFT, from structures that the learned potential PET-MAD proposed. Each semilocal functional has its own relaxations, and any other method is a single point on those of r²SCAN+rVV10. The gap counts a defect's level. The nearest checks against measurements follow. The HSE06 gap, against AlScN, AlBN, AlYN and ZnMgO films: 12% off on 13 values (mark 10%); the changes are 39% off; 7 of 8 go the right way. This missed our marks."], "members": [{"member": "n = 0 (Zn48O48)", "r²SCAN+rVV10": 1.21, "r²SCAN": 1.26, "PBEsol": 0.72, "LDA": 0.81, "HSE06": 2.57, "G₀W₀@r²SCAN": 3.09}, {"member": "n = 2 (Zn46Mg2O48)", "r²SCAN+rVV10": 1.31, "r²SCAN": 1.36, "PBEsol": 0.81, "LDA": 0.91, "HSE06": 2.66}, {"member": "n = 4 (Zn44Mg4O48)", "r²SCAN+rVV10": 1.42, "r²SCAN": 1.46, "PBEsol": 0.91, "LDA": 1.01, "HSE06": 2.76}, {"member": "n = 8 (Zn40Mg8O48)", "r²SCAN+rVV10": 1.62, "r²SCAN": 1.67, "PBEsol": 1.11, "LDA": 1.2, "HSE06": 2.96}, {"member": "n = 12 (Zn36Mg12O48)", "r²SCAN+rVV10": 1.83, "r²SCAN": 1.87, "PBEsol": 1.29, "LDA": 1.4, "HSE06": 3.15}, {"member": "n = 16 (Zn32Mg16O48)", "r²SCAN+rVV10": 2.03, "r²SCAN": 2.07, "PBEsol": 1.48, "LDA": 1.59, "HSE06": 3.34}, {"member": "n = 20 (Zn28Mg20O48)", "r²SCAN+rVV10": 2.22, "r²SCAN": 2.25, "PBEsol": 1.65, "LDA": 1.77, "HSE06": 3.51}, {"member": "n = 24 (Zn24Mg24O48)", "r²SCAN+rVV10": 2.44, "r²SCAN": 2.48, "PBEsol": 1.86, "LDA": 1.98, "HSE06": 3.71}, {"member": "n = 28 (Mg28Zn20O48)", "r²SCAN+rVV10": 2.68, "r²SCAN": 2.71, "PBEsol": 2.08, "LDA": 2.21, "HSE06": 3.92}, {"member": "n = 32 (Mg32Zn16O48)", "r²SCAN+rVV10": 2.93, "r²SCAN": 2.96, "PBEsol": 2.29, "LDA": 2.44, "HSE06": 4.13}, {"member": "n = 36 (Mg36Zn12O48)", "r²SCAN+rVV10": 3.17, "r²SCAN": 3.21, "PBEsol": 2.51, "LDA": 2.66, "HSE06": 4.34}], "agreement": {"margin": 0.03, "all methods": {"on_each_member's_sign": {"agree": 11, "disagree": 0}, "on_each_pair's_order": {"agree": 55, "disagree": 0}}, "r²SCAN against r²SCAN+rVV10": {"on_each_member's_sign": {"agree": 11, "disagree": 0}, "on_each_pair's_order": {"agree": 55, "disagree": 0}, "mean_difference": 0.04, "mean_absolute_difference_as_percent_of_the_mean_size": 1.9, "mean_absolute_difference_in_changes_between_members_as_percent_of_their_mean_size": 1.1}, "PBEsol against r²SCAN+rVV10": {"on_each_member's_sign": {"agree": 11, "disagree": 0}, "on_each_pair's_order": {"agree": 55, "disagree": 0}, "mean_difference": -0.559, "mean_absolute_difference_as_percent_of_the_mean_size": 26.9, "mean_absolute_difference_in_changes_between_members_as_percent_of_their_mean_size": 8.4}, "LDA against r²SCAN+rVV10": {"on_each_member's_sign": {"agree": 11, "disagree": 0}, "on_each_pair's_order": {"agree": 55, "disagree": 0}, "mean_difference": -0.444, "mean_absolute_difference_as_percent_of_the_mean_size": 21.3, "mean_absolute_difference_in_changes_between_members_as_percent_of_their_mean_size": 5.4}, "HSE06 against r²SCAN+rVV10": {"on_each_member's_sign": {"agree": 11, "disagree": 0}, "on_each_pair's_order": {"agree": 55, "disagree": 0}, "mean_difference": 1.29, "mean_absolute_difference_as_percent_of_the_mean_size": 62.1, "mean_absolute_difference_in_changes_between_members_as_percent_of_their_mean_size": 9.1}}}, {"quantity": "the barrier to uniform reversal by the layered hexagonal structure, in meV per formula unit", "methods_and_checks": ["DFT, from structures that the learned potential PET-MAD proposed. Each semilocal functional has its own relaxations, and any other method is a single point on those of r²SCAN+rVV10. A barrier is its top over the starting state, so it leaves out the larger climb from any lower structure on the way. Barriers have no measured values. The nearest checks against measurements follow, for r²SCAN+rVV10. The steepest slope of a uniform reversal's energy against its polarisation, in stress-free cells, against alloy films' coercive fields: 4.0 times as large on 9 values (mark 50%). This missed our marks. In clamped AlScN it's 6 times. Films switch by nuclei and moving walls. That slope's relative changes, against those of coercive fields: the changes are 39% off; 12 of 14 go the right way. This met our marks."], "members": [{"member": "n = 0 (Zn48O48)", "r²SCAN+rVV10": 107.6, "r²SCAN": 118.8, "PBEsol": 121.7, "LDA": 124.4, "HSE06": 131.2, "RPA@r²SCAN": 106.7}, {"member": "n = 2 (Zn46Mg2O48)", "r²SCAN+rVV10": 99.9, "r²SCAN": 111.1, "PBEsol": 113.8, "LDA": 115.6, "HSE06": 123.7}, {"member": "n = 4 (Zn44Mg4O48)", "r²SCAN+rVV10": 92.0, "r²SCAN": 103.2, "PBEsol": 105.7, "LDA": 106.6, "HSE06": 116.0}, {"member": "n = 8 (Zn40Mg8O48)", "r²SCAN+rVV10": 77.3, "r²SCAN": 87.9, "PBEsol": 89.6, "LDA": 88.7, "HSE06": 99.6}, {"member": "n = 12 (Zn36Mg12O48)", "r²SCAN+rVV10": 63.9, "r²SCAN": 73.5, "PBEsol": 74.2, "LDA": 72.1, "HSE06": 84.4}, {"member": "n = 16 (Zn32Mg16O48)", "r²SCAN+rVV10": 51.2, "r²SCAN": 59.8, "PBEsol": 59.3, "LDA": 56.4, "HSE06": 70.0}, {"member": "n = 20 (Zn28Mg20O48)", "r²SCAN+rVV10": 40.1, "r²SCAN": 47.7, "PBEsol": 46.2, "LDA": 42.7, "HSE06": 56.6}, {"member": "n = 24 (Zn24Mg24O48)", "r²SCAN+rVV10": 31.0, "r²SCAN": 37.6, "PBEsol": 35.4, "LDA": 31.7, "HSE06": 45.4}, {"member": "n = 28 (Mg28Zn20O48)", "r²SCAN+rVV10": 23.6, "r²SCAN": 29.2, "PBEsol": 26.5, "LDA": 22.9, "HSE06": 35.5}, {"member": "n = 32 (Mg32Zn16O48)", "note": "Its own record lists a doubt. In r²SCAN+rVV10 the band by the layered hexagonal structure passes through a structure 32 meV per formula unit below both polar states. The barrier that is given counts from the start, and the climb out of that structure is larger.", "r²SCAN+rVV10": 17.4, "r²SCAN": 22.3, "PBEsol": 19.3, "LDA": 15.7, "HSE06": 27.5}, {"member": "n = 36 (Mg36Zn12O48)", "note": "Its own record lists a doubt. In r²SCAN+rVV10 the band by the layered hexagonal structure passes through a structure 52 meV per formula unit below both polar states. The barrier that is given counts from the start, and the climb out of that structure is larger.", "r²SCAN+rVV10": 11.7, "r²SCAN": 15.7, "PBEsol": 12.8, "LDA": 9.4, "HSE06": 19.9}], "agreement": {"margin": 2.0, "all methods": {"on_each_member's_sign": {"agree": 11, "disagree": 0}, "on_each_pair's_order": {"agree": 55, "disagree": 0}}, "r²SCAN against r²SCAN+rVV10": {"on_each_member's_sign": {"agree": 11, "disagree": 0}, "on_each_pair's_order": {"agree": 55, "disagree": 0}, "mean_difference": 8.28, "mean_absolute_difference_as_percent_of_the_mean_size": 14.8, "mean_absolute_difference_in_changes_between_members_as_percent_of_their_mean_size": 7.8}, "PBEsol against r²SCAN+rVV10": {"on_each_member's_sign": {"agree": 11, "disagree": 0}, "on_each_pair's_order": {"agree": 55, "disagree": 0}, "mean_difference": 8.07, "mean_absolute_difference_as_percent_of_the_mean_size": 14.4, "mean_absolute_difference_in_changes_between_members_as_percent_of_their_mean_size": 14.6}, "LDA against r²SCAN+rVV10": {"on_each_member's_sign": {"agree": 11, "disagree": 0}, "on_each_pair's_order": {"agree": 55, "disagree": 0}, "mean_difference": 6.41, "mean_absolute_difference_as_percent_of_the_mean_size": 13.0, "mean_absolute_difference_in_changes_between_members_as_percent_of_their_mean_size": 21.0}, "HSE06 against r²SCAN+rVV10": {"on_each_member's_sign": {"agree": 11, "disagree": 0}, "on_each_pair's_order": {"agree": 55, "disagree": 0}, "mean_difference": 17.6, "mean_absolute_difference_as_percent_of_the_mean_size": 31.5, "mean_absolute_difference_in_changes_between_members_as_percent_of_their_mean_size": 16.7}}}, {"quantity": "the barrier on the lowest free path found, in meV per formula unit", "methods_and_checks": ["DFT, from structures that the learned potential PET-MAD proposed. Each semilocal functional has its own relaxations, and any other method is a single point on those of r²SCAN+rVV10. A barrier is its top over the starting state, so it leaves out the larger climb from any lower structure on the way. On a free path the rows of atoms needn't reverse in step, so its barrier depends on the cell's size. The main method is r²SCAN+rVV10. The other methods have only the saddle that is highest in the main one. Barriers have no measured values. The nearest checks against measurements follow, for r²SCAN+rVV10. The steepest slope of a uniform reversal's energy against its polarisation, in stress-free cells, against alloy films' coercive fields: 4.0 times as large on 9 values (mark 50%). This missed our marks. In clamped AlScN it's 6 times. Films switch by nuclei and moving walls. That slope's relative changes, against those of coercive fields: the changes are 39% off; 12 of 14 go the right way. This met our marks."], "members": [{"member": "n = 0 (Zn48O48)", "r²SCAN+rVV10": 66.9, "r²SCAN": 61.9, "PBEsol": 59.8, "LDA": 67.2, "HSE06": 55.7}, {"member": "n = 2 (Zn46Mg2O48)", "r²SCAN+rVV10": 64.0, "r²SCAN": 58.8, "PBEsol": 56.9, "LDA": 64.4, "HSE06": 52.4}, {"member": "n = 4 (Zn44Mg4O48)", "r²SCAN+rVV10": 63.4, "r²SCAN": 58.3, "PBEsol": 56.4, "LDA": 63.7, "HSE06": 51.9}, {"member": "n = 8 (Zn40Mg8O48)", "r²SCAN+rVV10": 62.5, "r²SCAN": 57.7, "PBEsol": 56.0, "LDA": 62.9, "HSE06": 51.7}, {"member": "n = 12 (Zn36Mg12O48)", "r²SCAN+rVV10": 61.8, "r²SCAN": 57.7, "PBEsol": 56.0, "LDA": 62.5, "HSE06": 53.0}, {"member": "n = 16 (Zn32Mg16O48)", "note": "Its rows are in step at its top.", "r²SCAN+rVV10": 51.1, "r²SCAN": 59.8, "PBEsol": 59.3, "LDA": 56.3, "HSE06": 70.0}, {"member": "n = 20 (Zn28Mg20O48)", "note": "Its rows are in step at its top.", "r²SCAN+rVV10": 40.1, "r²SCAN": 47.6, "PBEsol": 46.1, "LDA": 42.6, "HSE06": 56.6}, {"member": "n = 24 (Zn24Mg24O48)", "note": "Its rows are in step at its top.", "r²SCAN+rVV10": 31.0, "r²SCAN": 37.5, "PBEsol": 35.3, "LDA": 31.6, "HSE06": 45.2}, {"member": "n = 28 (Mg28Zn20O48)", "note": "Its rows are in step at its top.", "r²SCAN+rVV10": 23.6, "r²SCAN": 29.2, "PBEsol": 26.4, "LDA": 22.8, "HSE06": 35.6}, {"member": "n = 32 (Mg32Zn16O48)", "note": "Its rows are in step at its top. Its own record lists a doubt. In PET-MAD the free path passes through a structure 31 meV per formula unit below both polar states. The barrier that is given counts from the start, and the climb out of that structure is larger.", "r²SCAN+rVV10": 17.4, "r²SCAN": 22.2, "PBEsol": 19.2, "LDA": 15.6, "HSE06": 27.6}, {"member": "n = 36 (Mg36Zn12O48)", "note": "Its rows are in step at its top. Its own record lists a doubt. In PET-MAD the free path passes through a structure 50 meV per formula unit below both polar states. The barrier that is given counts from the start, and the climb out of that structure is larger.", "r²SCAN+rVV10": 11.7, "r²SCAN": 15.7, "PBEsol": 12.7, "LDA": 9.4, "HSE06": 19.9}], "agreement": {"margin": 2.0, "all methods": {"on_each_member's_sign": {"agree": 11, "disagree": 0}, "on_each_pair's_order": {"agree": 39, "disagree": 9, "too_close_to_tell": 7}}, "r²SCAN against r²SCAN+rVV10": {"on_each_member's_sign": {"agree": 11, "disagree": 0}, "on_each_pair's_order": {"agree": 45, "disagree": 2, "too_close_to_tell": 8}, "mean_difference": 1.17, "mean_absolute_difference_as_percent_of_the_mean_size": 12.4, "mean_absolute_difference_in_changes_between_members_as_percent_of_their_mean_size": 27.6}, "PBEsol against r²SCAN+rVV10": {"on_each_member's_sign": {"agree": 11, "disagree": 0}, "on_each_pair's_order": {"agree": 44, "disagree": 4, "too_close_to_tell": 7}, "mean_difference": -0.855, "mean_absolute_difference_as_percent_of_the_mean_size": 11.7, "mean_absolute_difference_in_changes_between_members_as_percent_of_their_mean_size": 28.4}, "LDA against r²SCAN+rVV10": {"on_each_member's_sign": {"agree": 11, "disagree": 0}, "on_each_pair's_order": {"agree": 49, "disagree": 0, "too_close_to_tell": 6}, "mean_difference": 0.5, "mean_absolute_difference_as_percent_of_the_mean_size": 3.1, "mean_absolute_difference_in_changes_between_members_as_percent_of_their_mean_size": 9.0}, "HSE06 against r²SCAN+rVV10": {"on_each_member's_sign": {"agree": 11, "disagree": 0}, "on_each_pair's_order": {"agree": 39, "disagree": 9, "too_close_to_tell": 7}, "mean_difference": 2.37, "mean_absolute_difference_as_percent_of_the_mean_size": 27.1, "mean_absolute_difference_in_changes_between_members_as_percent_of_their_mean_size": 60.8}}}, {"quantity": "the polarisation that reverses by the layered hexagonal structure, in μC/cm²", "methods_and_checks": ["DFT, from structures that the learned potential PET-MAD proposed. Each semilocal functional has its own relaxations, and any other method is a single point on those of r²SCAN+rVV10. The nearest checks against measurements follow, for r²SCAN+rVV10. The polarisation, against the remanent one of AlScN, AlBN, AlYN, AlGdN, GaScN and ZnMgO films: 7% off on 15 values (mark 10%); the changes are 37% off; 6 of 6 go the right way. This met our marks."], "members": [{"member": "n = 0 (Zn48O48)", "r²SCAN+rVV10": 85.4, "r²SCAN": 84.9, "PBEsol": 85.6, "LDA": 88.3}, {"member": "n = 2 (Zn46Mg2O48)", "r²SCAN+rVV10": 85.1, "r²SCAN": 84.6, "PBEsol": 85.3, "LDA": 87.9}, {"member": "n = 4 (Zn44Mg4O48)", "r²SCAN+rVV10": 84.8, "r²SCAN": 84.3, "PBEsol": 85.0, "LDA": 87.6}, {"member": "n = 8 (Zn40Mg8O48)", "r²SCAN+rVV10": 84.1, "r²SCAN": 83.6, "PBEsol": 84.2, "LDA": 86.7}, {"member": "n = 12 (Zn36Mg12O48)", "r²SCAN+rVV10": 83.3, "r²SCAN": 82.9, "PBEsol": 83.4, "LDA": 85.9}, {"member": "n = 16 (Zn32Mg16O48)", "r²SCAN+rVV10": 82.5, "r²SCAN": 82.2, "PBEsol": 82.6, "LDA": 84.9}, {"member": "n = 20 (Zn28Mg20O48)", "r²SCAN+rVV10": 81.5, "r²SCAN": 81.3, "PBEsol": 81.6, "LDA": 83.8}, {"member": "n = 24 (Zn24Mg24O48)", "r²SCAN+rVV10": 80.6, "r²SCAN": 80.6, "PBEsol": 80.6, "LDA": 82.7}, {"member": "n = 28 (Mg28Zn20O48)", "r²SCAN+rVV10": 79.5, "r²SCAN": 79.6, "PBEsol": 79.5, "LDA": 81.3}, {"member": "n = 32 (Mg32Zn16O48)", "r²SCAN+rVV10": 78.3, "r²SCAN": 78.5, "PBEsol": 78.2, "LDA": 79.9}, {"member": "n = 36 (Mg36Zn12O48)", "r²SCAN+rVV10": 77.0, "r²SCAN": 77.3, "PBEsol": 76.7, "LDA": 78.3}], "agreement": {"margin": 0.3, "all methods": {"on_each_member's_sign": {"agree": 11, "disagree": 0}, "on_each_pair's_order": {"agree": 53, "disagree": 0, "too_close_to_tell": 2}}, "r²SCAN against r²SCAN+rVV10": {"on_each_member's_sign": {"agree": 11, "disagree": 0}, "on_each_pair's_order": {"agree": 53, "disagree": 0, "too_close_to_tell": 2}, "mean_difference": -0.209, "mean_absolute_difference_as_percent_of_the_mean_size": 0.4, "mean_absolute_difference_in_changes_between_members_as_percent_of_their_mean_size": 10.4}, "PBEsol against r²SCAN+rVV10": {"on_each_member's_sign": {"agree": 11, "disagree": 0}, "on_each_pair's_order": {"agree": 53, "disagree": 0, "too_close_to_tell": 2}, "mean_difference": 0.0545, "mean_absolute_difference_as_percent_of_the_mean_size": 0.2, "mean_absolute_difference_in_changes_between_members_as_percent_of_their_mean_size": 4.8}, "LDA against r²SCAN+rVV10": {"on_each_member's_sign": {"agree": 11, "disagree": 0}, "on_each_pair's_order": {"agree": 53, "disagree": 0, "too_close_to_tell": 2}, "mean_difference": 2.29, "mean_absolute_difference_as_percent_of_the_mean_size": 2.8, "mean_absolute_difference_in_changes_between_members_as_percent_of_their_mean_size": 18.2}}}]}